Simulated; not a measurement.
{"material": "amorphous Ge₄₉Se₅₁", "family": "infrared chalcogenide glasses", "design": {"base": "Ge", "second": "Se", "second_percent": 51, "third": null, "third_percent": 0, "fourth": null, "fourth_percent": 0}, "nominal_atomic_percent": {"Ge": 49.0, "Se": 51.0}, "method": "One cell of this glass, which learned potentials quenched from the melt and DFT then relaxed. One cell's values scatter about the glass's. The melts were cooled under a load, which was chosen to bring six trial glasses near their measured densities. So fast a quench leaves more disorder than a real glass has, and the composition may really crystallise or unmix. VASP then calculated the cells in r²SCAN+rVV10 at one k-point, without spin. A cell counts as relaxed if no force is over 0.15 eV/Å. A learned potential proposes how the ions follow a strain or a field, and directions in which it slides are pinned. That can leave one cell's modulus a fifth too high. The moduli are Voigt's averages, an upper bound. Neighbours are counted within 0.4 Å of the sum of their covalent radii but not across four-membered rings, and their means are over the atoms. The mean bond length averages each kind of bond's median. The formation energy is from the elements' crystals and molecules, whose runs had their own cutoff and k-meshes, with no correction. The electrons' responses are plain r²SCAN's. The spectrum is of independent electrons on a finer mesh, with the empty bands raised by HSE06's shift. Tauc's line is fitted where α is 100,000 to 400,000 per cm. The index is at 1550 nm, from that spectrum alone. The index leaves out the defects' absorption, below the Tauc gap or under 0.25 eV in r²SCAN. A nearly gapless cell's index can be a fifth from the others'.", "check_against_measurements": {"summary": "Against measurements on chalcogenide films and glasses, this method's mean error, and its root-mean-square error in a change, were: density 3% low and 4% (32 cases, and 1 with no value); Young's modulus 14% low and 20% (32 cases); index 7% high and 11% (18 cases); dielectric constant κ 4% high and 24% (8 cases, and 2 with no value); Tauc gap 22% low and 29% (27 cases). Over amorphous materials of all sorts, they were 1% high and 2% for 50 bond lengths, and 1% high and 13% for 53 coordination numbers. Between like materials the Tauc gap did no better than predicting no change. There were too few cases to judge dielectric constant κ. No formation energy or thermal conductivity was compared.", "properties": {"density": {"bar": "met", "least_change_taken_as_resolved": "10%"}, "Young's modulus": {"bar": "missed, with an error in a change of 20%, against a bar of 13% and 44% for predicting no change", "least_change_taken_as_resolved": "22%"}, "refractive index": {"bar": "missed, with an error in a change of 11%, against a bar of 3.5% and 22% for predicting no change", "least_change_taken_as_resolved": "13%"}, "mean bond length": {"bar": "missed, with an error in a change of 2.7% among films, against a bar of 2% and 22% for predicting no change", "least_change_taken_as_resolved": "4%"}, "mean coordination number": {"bar": "missed, with an error in a change of 13% (15% among films), against a bar of 10% and 69% for predicting no change", "least_change_taken_as_resolved": "17%"}}, "failed": {"Tauc gap, between like materials": "an error in a change of 29%, against a bar of 9% and 24% for predicting no change"}}, "atoms_in_the_cell": {"Ge": 49, "Se": 51}, "density_g_per_cm3": 4.781, "youngs_modulus_gpa": 31.005, "mean_coordination": 3.0, "mean_bond_length_angstrom": 2.503, "formation_energy_ev_per_atom": -0.131, "static_dielectric_constant": 20.313, "refractive_index": 3.426, "tauc_gap_ev": 0.966, "bulk_modulus_gpa": 21.911, "shear_modulus_gpa": 12.263, "electronic_dielectric_constant": 10.543, "hse06_gap_between_levels_at_gamma_ev": 1.064, "failures": [], "structure_from_the_learned_potential": {"cubic_cell_side_angstrom": 13.804, "positions_angstrom": {"Ge": [[13.442, 3.576, 2.034], [11.323, 2.838, 8.753], [5.354, 8.763, 1.311], [9.22, 3.583, 7.182], [7.035, 10.18, 4.769], [13.457, 11.277, 0.659], [2.29, 4.254, 4.578], [10.118, 8.709, 5.571], [12.511, 10.427, 7.617], [0.787, 3.724, 9.538], [5.206, 6.561, 12.054], [2.503, 1.014, 3.448], [9.111, 0.782, 10.423], [2.104, 13.693, 10.057], [6.377, 6.381, 8.659], [9.849, 9.58, 9.646], [8.514, 7.851, 10.956], [5.08, 3.374, 1.476], [10.846, 0.019, 2.164], [12.007, 6.797, 0.611], [9.004, 11.07, 1.155], [2.145, 6.528, 3.522], [13.499, 0.52, 10.715], [5.545, 0.433, 9.841], [3.656, 7.434, 0.067], [10.546, 5.204, 3.503], [7.974, 1.038, 13.75], [7.49, 7.449, 1.338], [8.929, 11.382, 8.198], [8.128, 5.711, 3.017], [0.143, 8.076, 10.16], [6.093, 12.597, 6.37], [12.864, 4.622, 6.694], [1.317, 9.25, 5.952], [2.303, 12.27, 13.456], [7.069, 2.225, 4.887], [12.186, 12.833, 4.162], [2.601, 11.595, 4.564], [9.204, 7.519, 13.342], [4.497, 12.54, 0.952], [2.299, 6.211, 7.589], [6.743, 6.279, 4.992], [13.635, 1.159, 1.147], [12.266, 12.279, 9.413], [1.344, 8.246, 13.625], [4.344, 7.033, 4.692], [7.606, 4.025, 11.164], [2.595, 2.962, 12.467], [2.931, 13.287, 7.622]], "Se": [[5.504, 0.815, 0.168], [4.455, 12.955, 3.38], [6.763, 5.509, 13.483], [3.332, 1.979, 10.244], [11.754, 0.31, 13.717], [6.185, 8.432, 10.796], [2.11, 6.462, 9.92], [1.53, 13.652, 5.722], [8.433, 13.422, 2.042], [4.716, 9.224, 3.621], [3.971, 11.24, 6.744], [0.148, 6.223, 13.218], [12.366, 5.044, 9.174], [0.958, 9.882, 8.407], [8.545, 9.326, 2.98], [0.205, 3.003, 11.876], [8.279, 13.066, 11.973], [10.254, 5.398, 13.626], [4.06, 7.696, 7.04], [2.698, 3.976, 6.968], [0.413, 6.81, 6.263], [6.669, 11.666, 8.636], [13.438, 1.538, 8.451], [10.187, 13.451, 8.531], [12.248, 6.793, 2.988], [0.801, 9.365, 1.821], [7.459, 2.081, 9.25], [0.385, 12.936, 2.555], [11.401, 10.691, 11.017], [5.217, 4.778, 10.371], [10.587, 5.511, 5.92], [11.34, 11.23, 2.373], [2.087, 0.95, 0.177], [12.894, 10.155, 5.273], [8.789, 5.826, 9.678], [6.635, 4.435, 6.496], [3.593, 5.64, 1.608], [4.184, 2.864, 3.888], [0.371, 2.869, 4.295], [7.45, 3.446, 2.564], [11.168, 8.373, 8.032], [11.071, 3.088, 2.578], [11.128, 8.901, 13.747], [7.594, 8.161, 6.296], [9.519, 11.187, 5.911], [1.262, 9.617, 11.758], [9.371, 1.843, 5.549], [6.137, 10.827, 0.368], [10.676, 2.4, 11.09], [3.502, 12.222, 11.301], [4.848, 0.91, 7.385]]}}, "structure_relaxed_by_dft": {"cubic_cell_side_angstrom": 13.812, "positions_angstrom": {"Ge": [[13.582, 3.581, 1.95], [11.37, 2.801, 8.698], [5.195, 8.929, 1.43], [9.208, 3.463, 7.187], [7.072, 10.184, 4.886], [13.148, 11.274, 0.908], [2.259, 4.226, 4.574], [10.295, 8.7, 5.64], [12.652, 10.381, 7.8], [0.822, 3.676, 9.527], [4.721, 6.23, 11.736], [2.604, 1.037, 3.366], [9.24, 0.687, 10.388], [2.083, 13.614, 10.09], [6.484, 6.305, 8.668], [9.8, 9.556, 9.714], [8.311, 7.877, 10.976], [5.135, 3.76, 1.073], [10.825, 0.598, 2.342], [11.893, 6.837, 0.577], [9.262, 11.314, 1.255], [2.137, 6.549, 3.627], [13.498, 0.581, 10.855], [5.642, 0.341, 9.856], [3.699, 7.562, 0.011], [10.518, 5.221, 3.487], [8.012, 1.07, 13.653], [7.422, 7.768, 1.523], [8.96, 11.351, 8.228], [8.116, 5.824, 2.943], [0.136, 7.952, 10.361], [6.123, 12.739, 6.363], [12.894, 4.586, 6.678], [1.389, 9.214, 6.076], [2.345, 12.114, 13.357], [7.063, 2.274, 4.68], [12.114, 13.102, 4.163], [2.62, 11.652, 4.547], [8.95, 7.617, 13.384], [4.55, 12.578, 0.821], [2.289, 6.141, 7.614], [6.773, 6.252, 4.959], [13.726, 1.138, 1.13], [12.378, 12.204, 9.542], [1.343, 8.314, 0.039], [4.373, 7.05, 4.787], [7.455, 3.973, 11.209], [2.659, 2.893, 12.469], [2.923, 13.333, 7.626]], "Se": [[5.558, 0.83, 0.034], [4.484, 13.026, 3.297], [6.563, 5.465, 13.244], [3.325, 1.904, 10.262], [11.681, 0.353, 0.071], [5.955, 8.194, 10.568], [2.122, 6.302, 9.979], [1.602, 13.77, 5.677], [8.51, 13.663, 2.125], [4.784, 9.309, 3.875], [4.009, 11.31, 6.737], [0.076, 6.315, 13.229], [12.386, 5.01, 9.17], [1.06, 9.732, 8.563], [8.569, 9.422, 2.975], [0.233, 3.028, 11.898], [8.389, 13.013, 11.977], [10.044, 5.501, 13.667], [4.113, 7.604, 7.174], [2.683, 3.903, 6.948], [0.431, 6.796, 6.231], [6.681, 11.674, 8.599], [13.468, 1.435, 8.504], [10.351, 13.328, 8.544], [12.279, 6.732, 2.947], [0.544, 9.369, 2.008], [7.614, 1.81, 9.089], [0.339, 12.977, 2.591], [11.407, 10.612, 11.079], [5.376, 4.43, 9.845], [10.616, 5.432, 5.892], [11.319, 11.168, 2.739], [2.114, 0.832, 0.103], [13.047, 10.302, 5.464], [8.876, 5.805, 9.949], [6.615, 4.275, 6.264], [3.497, 5.725, 1.61], [4.135, 2.937, 3.767], [0.259, 2.895, 4.283], [7.414, 3.622, 2.39], [11.176, 8.34, 8.101], [11.044, 3.216, 2.148], [10.961, 8.933, 13.808], [7.703, 8.127, 6.27], [9.658, 11.16, 5.972], [1.167, 9.627, 11.906], [9.388, 1.822, 5.418], [6.23, 10.875, 0.441], [10.778, 2.348, 11.04], [3.601, 12.11, 11.218], [4.867, 0.948, 7.452]]}}, "run_times": ["melt and quench on a learned NEP in LAMMPS, and an anneal on PET-MAD-S 1.6, 6 runs (100 atoms): 728 to 749 s each on 4 vCPUs (Intel Xeon).", "r²SCAN+rVV10 relaxation in VASP, 6 runs (100 atoms): 637 to 1,868 s each on 16 vCPUs (AMD EPYC, Intel Xeon).", "r²SCAN response to a field in VASP, 3 runs (100 atoms): 1,366 to 2,094 s each on 16 vCPUs (AMD EPYC, Intel Xeon).", "r²SCAN+rVV10 force constants in VASP, 3 runs (100 atoms): 502 to 652 s each on 16 vCPUs (AMD EPYC).", "r²SCAN+rVV10 elastic constants in VASP, 6 runs (100 atoms): 637 to 1,465 s each on 16 vCPUs (AMD EPYC, Intel Xeon).", "HSE06 levels in VASP, 4 runs (100 atoms): 91 to 178 s each on 16 vCPUs (AMD EPYC, Intel Xeon).", "r²SCAN optical spectrum in VASP, 4 runs (100 atoms): 402 to 771 s each on 16 vCPUs (AMD EPYC, Intel Xeon).", "r²SCAN response to a field in VASP, with no result: 102 s on 16 vCPUs (Intel Xeon)."]}